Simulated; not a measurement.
{"formula": "Mg30FeCrO32", "space_group": "Pmmm", "property": "barrier to an ion's migration", "of": {"ion": "Mg", "charge": 2, "mechanism": "vacancy", "path": "the easiest that leads in all three directions"}, "method": {"name": "r²SCAN+U (U = 2.5 eV on Fe and 1 eV on Cr) in a supercell, on paths from nudged elastic bands in the learned potential PET-OMat", "program": "The DFT code, with UPET 0.3.1 and ASE 3.30 for the paths", "known_error": "For doubly charged ions in magnets we have compared only two barriers with measurements, and r²SCAN+U was within the measured range for Co in CoO, and 0.4 eV above it for Ni in NiO, both with no search for lower electronic states, though with a search like this calculation's NiO's is only 0.2 eV above it; the higher of those measured barriers is about 1.6 eV."}, "notes": ["Those differ slightly, which adds to the error of any difference between the runs, and can by itself fail a check.", "The barrier is the least energy, above the lowest form of one isolated vacancy, at which the hops that were found join into one network in three directions. The energy to make the vacancy, its binding to other defects, and zero-point motion are left out.", "The supercell has 64 atoms and repeats every 8.4 Å, with the crystal's lattice held. The vacancy is made by removing Mg²⁺, against a uniform background charge, so no polaron goes with it.", "The potential's own figures come from structures that the learned potential PET-OMat relaxed and DFT didn't. The potential was trained on PBE, and has no notion of charge.", "The limiting hop is that of DFT's path, and needn't be the one that sets the potential's own barrier.", "Within one search, any second potential only recalculates the energies, with no atom moved, and its figures aren't given here.", "An element's sites are numbered in the order in which the structure lists them.", "The search follows a limited number of forms and hops, and can miss a lower path.", "Fixed settings of the search for hops, unless a run says otherwise: BFGS relaxes the defect's forms to 0.015 eV/Å or for 150 steps, whichever comes first. Each hop is first relaxed halfway along, in up to 5 of the roomiest ways past the atoms in between. Only hops that may bear on a barrier, and a few more, get a band, by one of those ways. Another way gets one only if its middle lies below that band's top, so a lower way can be missed. A band starts with 5 to 9 images between its ends, and has springs of 1 eV/Å² and the improved tangent. FIRE moves it to 0.3 eV/Å or for 25 steps, and then, with its top image climbing and looser limits for the others, to 0.04 eV/Å or for 80 steps. A band that passes a resting place is split there. A top image that hasn't settled is then moved on its own, by BFGS. A hop is given up if its ends relax to other places, if over 0.12 eV/Å is left on its top image, or if an atom jumps over 2.2 Å between images. In a larger cell BFGS relaxes each form and saddle to 0.01 eV/Å or for 110 steps, with a saddle kept from moving along its unstable mode, or along its band if none is found. It counts as lost there if its fastest atom's distance to one of its 4 nearest neighbours changes by over 0.3 Å. Any band still running 120 minutes into the search is stopped, and so is any relaxation at 180 minutes.", "Fixed settings of the denser bands in PET-OMat: up to 12 hops that still have no saddle, and may decide the easiest path or the barrier that was asked for, get such bands from two starts, and keep the lower. Those have 7 to 35 images between their ends, whatever number the run has set, and springs of 5 eV/Å². FIRE moves them whole for up to 250 steps, and only then do their top images climb, by BFGS. They are given up 220 minutes into the search, and in this potential the search's other two limits on time are 180 minutes longer than usual.", "Fixed settings of DFT's correction of a hop: it takes up to 10 quasi-Newton steps, which start from the potential's force constants and move no atom over 0.2 Å. They end once the next is predicted to change the energy by under 0.02 eV, or 0.06 after the last that is allowed, and that change is added. A saddle whose first forces reach 0.15 eV/Å (rms) is also tested by a step off it, if any step is left.", "The remaining notes are on the crystal's structure and ground state.", "In our tests on oxides, the gap in r²SCAN with a U missed measured ones by 0.5 eV on average, and was about as often too wide as too narrow.", "r²SCAN+U can choose the wrong magnetic order, or give one to a crystal that really has none.", "With a U, an order of the d orbitals can distort a crystal far more than it really does."], "caution": "Some of these results are doubtful; see the notes after them.", "structure": {"cell": {"a": 8.384, "b": 8.439, "c": 8.48}, "sites": [["Mg", "1a", 0, 0, 0], ["Mg", "1b", 0.5, 0, 0], ["Mg", "1c", 0, 0, 0.5], ["Mg", "1d", 0.5, 0, 0.5], ["Mg", "1e", 0, 0.5, 0], ["Mg", "1h", 0.5, 0.5, 0.5], ["Mg", "4u", 0, 0.25, 0.2485], ["Mg", "4v", 0.5, 0.2504, 0.2498], ["Mg", "4w", 0.2501, 0, 0.25], ["Mg", "4x", 0.2492, 0.5, 0.2493], ["Mg", "4y", 0.2501, 0.2484, 0], ["Mg", "4z", 0.2501, 0.2485, 0.5], ["Fe", "1f", 0.5, 0.5, 0], ["Cr", "1g", 0, 0.5, 0.5], ["O", "2i", 0.2495, 0, 0], ["O", "2j", 0.2505, 0, 0.5], ["O", "2k", 0.2523, 0.5, 0], ["O", "2l", 0.2466, 0.5, 0.5], ["O", "2m", 0, 0.2482, 0], ["O", "2n", 0, 0.2448, 0.5], ["O", "2o", 0.5, 0.243, 0], ["O", "2p", 0.5, 0.2501, 0.5], ["O", "2q", 0, 0, 0.2497], ["O", "2r", 0, 0.5, 0.2364], ["O", "2s", 0.5, 0, 0.2511], ["O", "2t", 0.5, 0.5, 0.258], ["O", "8A", 0.25, 0.2505, 0.2501]], "relaxed_in": "r²SCAN+U (U = 2.5 eV on Fe and 1 eV on Cr)", "starting_structure": "a calculated one from the Materials Project"}, "values": {"barrier_in_all_three_directions_eV": 2.27, "hops_calculated_in_DFT": [{"between": "Mg12 and Mg9", "length_Å": 2.98, "direction": "along ⟨011⟩", "saddle_above_the_lowest_form_eV": 2.22}, {"between": "Mg10 and Mg11", "length_Å": 3.0, "direction": "along ⟨011⟩", "saddle_above_the_lowest_form_eV": 2.23}, {"between": "Mg5 and Mg10", "length_Å": 2.97, "direction": "along ⟨101⟩", "saddle_above_the_lowest_form_eV": 2.25}, {"between": "Mg5 and Mg7", "length_Å": 2.98, "direction": "along ⟨011⟩", "saddle_above_the_lowest_form_eV": 2.25}, {"between": "Mg6 and Mg8", "length_Å": 2.99, "direction": "along ⟨011⟩", "saddle_above_the_lowest_form_eV": 2.26}, {"between": "Mg6 and Mg10", "length_Å": 2.99, "direction": "along ⟨101⟩", "saddle_above_the_lowest_form_eV": 2.26}, {"between": "Mg10 and Mg8", "length_Å": 2.98, "direction": "along ⟨110⟩", "saddle_above_the_lowest_form_eV": 2.27}, {"between": "Mg10 and Mg12", "length_Å": 3.0, "direction": "along ⟨011⟩", "saddle_above_the_lowest_form_eV": 2.27}, {"between": "Mg12 and Mg7", "length_Å": 2.99, "direction": "along ⟨101⟩", "saddle_above_the_lowest_form_eV": 2.29}, {"between": "Mg10 and Mg7", "length_Å": 2.97, "direction": "along ⟨110⟩", "saddle_above_the_lowest_form_eV": 2.29}, {"between": "Mg3 and Mg7", "length_Å": 3.0, "direction": "along ⟨011⟩", "saddle_above_the_lowest_form_eV": 2.3}, {"between": "Mg7 and Mg11", "length_Å": 2.97, "direction": "along ⟨101⟩", "saddle_above_the_lowest_form_eV": 2.3}, {"between": "Mg6 and Mg12", "length_Å": 2.98, "direction": "along ⟨110⟩", "saddle_above_the_lowest_form_eV": 2.31}, {"between": "Mg2 and Mg8", "length_Å": 2.99, "direction": "along ⟨011⟩", "saddle_above_the_lowest_form_eV": 2.32}, {"between": "Mg3 and Mg12", "length_Å": 2.97, "direction": "along ⟨110⟩", "saddle_above_the_lowest_form_eV": 2.32}, {"between": "Mg8 and Mg4", "length_Å": 2.99, "direction": "along ⟨011⟩", "saddle_above_the_lowest_form_eV": 2.32}, {"between": "Mg5 and Mg11", "length_Å": 2.98, "direction": "along ⟨110⟩", "saddle_above_the_lowest_form_eV": 2.34}, {"between": "Mg12 and Mg8", "length_Å": 2.98, "direction": "along ⟨101⟩", "saddle_above_the_lowest_form_eV": 2.34}, {"between": "Mg12 and Mg4", "length_Å": 2.96, "direction": "along ⟨110⟩", "saddle_above_the_lowest_form_eV": 2.36}, {"between": "Mg9 and Mg7", "length_Å": 2.97, "direction": "along ⟨110⟩", "saddle_above_the_lowest_form_eV": 2.39}, {"between": "Mg2 and Mg11", "length_Å": 2.96, "direction": "along ⟨110⟩", "saddle_above_the_lowest_form_eV": 2.39}, {"between": "Mg7 and Mg1", "length_Å": 2.98, "direction": "along ⟨011⟩", "saddle_above_the_lowest_form_eV": 2.4}], "energy_above_the_lowest_form_eV": {"Mg6": 0.0, "Mg5": 0.01, "Mg10": 0.1, "Mg3": 0.12, "Mg12": 0.13, "Mg2": 0.17, "Mg8": 0.17, "Mg9": 0.2, "Mg7": 0.23, "Mg4": 0.28}, "neighbours_of_the_moving_ion": {"at_the_limiting_saddle": "2 O at 1.81 Å, 2 more O at 2.23 to 2.29 Å and 3 Mg at 2.51 to 2.82 Å", "nearest_other_atom_there": "Cr at 2.82 Å", "nearest_O_there_had_they_not_moved": "1.52 Å", "nearest_O_when_it_is_on_its_lattice_site": "6 at 2.11 Å"}, "by_the_learned_potential_alone": {"barrier_in_all_three_directions_without_size_correction_eV": null, "energies_along_the_limiting_hop_without_size_correction_eV": [0.52, 1.17, 2.25, 2.73, 2.21, 1.24, 0.71], "limiting_hop_bows_by_Å": 0.3}}, "ground_state": {"method": "r²SCAN+U", "program": "dft", "energy_above_hull_meV_per_atom": 30, "magnetic_order": "ferrimagnetic", "kind_of_order_is_decided_in_this_method": false}, "notes_on_the_results": {"notes": ["As the potential relaxes it in this supercell, without DFT, the vacancy is lowest at Mg5. It is 0.02 eV higher at Mg6, 0.51 eV higher at Mg2, 0.52 eV higher at Mg10 and 0.52 eV higher at Mg3.", "The potential's figures are counted from its own lowest form, which it puts 0.02 eV below the one that is lowest in r²SCAN+U.", "The barrier isn't corrected for the strain between the defect and its periodic copies, which is often worth 0.1 eV. The potential's correction, from a cell of 256 atoms (14.6 Å), wasn't applied, since the potential misses r²SCAN+U's energy for a form or saddle here by over 0.2 eV. With the larger cell's energies, the potential's own barrier would go from 2.49 to 2.18 eV. No elastic band was run there, and its forms and saddles were only relaxed again, so one of them may have turned into another. By a sum over point charges, the charge's interaction with its copies makes the barrier too high by about 0.8 eV divided by the static permittivity, which wasn't calculated.", "The supercell's net moment is 0.0 μB with the vacancy at rest, and 0.0 at the saddle. Each form and saddle was first relaxed from one pattern of spins. Its electrons were then converged afresh on the relaxed structure, by a repeat that was mostly in another build of the DFT code, and by direct minimisation. Any cell whose spins had changed on the way, with a rise in energy, was also started from its earlier spins. Where any of those runs lay over 0.015 eV lower, the cell was relaxed anew from that state, and the lower result was kept. Such electronic states lowered 2 forms and 5 saddles, by 0.11 to 0.30 eV. For a cell that was relaxed anew, any steps and moves that these notes give are those of its last relaxation alone. In relaxing a saddle anew, the steps went on while its estimated force constants (the potential's, updated by DFT's forces) had a second negative curvature and the next step would move an atom by over 0.1 Å. The 3d orbitals of the ions on the lattice's sites were started from only one filling, and other states of the spins or orbitals could still shift the barrier.", "On the potential's vacancy and saddle, r²SCAN+U found forces of 0.80 eV/Å (rms). Relaxing them in r²SCAN+U moved atoms by up to 0.16 Å. That took 2 steps for the vacancy and 3 steps for the saddle.", "Of 63 candidate hops, the potential has a finished band for 30. The search dropped 33 of the 63 beforehand, for lying over about 5 eV halfway or for sliding to another resting place. With no correction for the cell's size, it has the limiting hop's top at 2.73 eV. The lowest hops that this calculation left to the potential are one from Mg11 to Mg1, of 2.96 Å along ⟨110⟩, with its top at 2.72 eV; one from Mg9 to Mg11, of 2.98 Å along ⟨011⟩, at 2.87 eV; one from Mg3 to Mg9, of 2.98 Å along ⟨101⟩, at 2.91 eV.", "The easiest path, which crosses the crystal along c, takes 2.22 eV, by a calculation that rests partly on structures which only the potential relaxed.", "The potential's own barrier has no value, since the vacancy's forms shift against each other by 0.61 eV between supercells of 64 and 256 atoms. Taken as they stand, its energies give 2.49 eV in this supercell. PET-OMat learned the oxides and fluorides of Cr and Fe with a Hubbard U. PET-OMat takes no spins as input, and learned mostly from parallel ones.", "The remaining notes are on the crystal's structure and ground state.", "The crystal's relaxation began in space group P4/mmm with 64 atoms in the primitive cell, and didn't keep that symmetry.", "The lowest calculated mixture of competing phases rests on the fitted energy of Fe, with which that metal's compounds are usually off by 0.1 eV for each of its atoms, and seldom by over 0.3. Alloys and other metal-rich compounds of Fe are left out in r²SCAN+U, and one of them might lower the mixture."]}, "run_times": {"this_property": ["The learned potential PET-OMat, relaxations and nudged elastic bands for a vacancy's hops, then single points of the smaller cell in MACE-MPA-0 (63 atoms, at least 30 paths, minima and saddles relaxed again with 255 atoms): 8.9 min on 16 vCPUs (AMD EPYC).", "The learned potential PET-OMat, finite-difference Hessian to precondition DFT's steps, 32 runs (63 atoms): 24 to 53 s each on 4 vCPUs, summing to 21 min.", "r²SCAN+U single point, 93 runs (63 atoms, 1 k-point, spin-polarised, charged cell): 23 s to 5.3 min each on 4 vCPUs, summing to 1.8 h.", "r²SCAN+U single point, 23 runs (63 atoms, 1 k-point, spin-polarised, charged cell): 12 s to 1.7 min each on 16 vCPUs (Intel Xeon), summing to 10 min.", "r²SCAN+U single point, 54 runs (63 atoms, 1 k-point, spin-polarised, charged cell): 27 s to 7.0 min each on 16 vCPUs (Intel Xeon), summing to 1.9 h.", "r²SCAN+U single point, 65 runs (63 atoms, 1 k-point, spin-polarised, charged cell): 71 s to 27 min each on 4 vCPUs, summing to 9.7 h.", "Together these used 83 vCPU-hours."]}}